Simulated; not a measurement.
{"formula": "Sr2NpO5", "space_group": "C2/c", "property": "magnetic ground state among collinear orders", "method": {"name": "r²SCAN", "program": "dft", "known_error": "On compounds of Ce, Yb and the actinides in our tests, it told rightly whether a magnet has a net moment or is an antiferromagnet in 29 of 41, and gave moments to 30 of 43 that have no magnetic order."}, "notes": ["The moments are spins alone, and a site's is that within a sphere whose radius is about 0.4 of its atom's shortest bond.", "A label such as O2 counts that element's sites, in the structure's order.", "The values with spin–orbit coupling rest on a further run, with no atom moved and the spins started along c. All the others leave it out. A small change in an actinide's spin doesn't show that the coupling matters little.", "A partly filled 5f shell has several states in r²SCAN, and a calculation can end in one that is up to 0.1 eV per atom above the lowest, with another gap and another ranking of the magnetic orders.", "The moments on neptunium are the spins alone, without the orbital moment, which opposes the spin and is usually as large or larger. The real moments on neptunium, and their order, may be quite different, or they may vanish.", "r²SCAN puts the filled 5f levels of neptunium too high and the empty ones too low, so the real gap may be much wider than r²SCAN's, as it was by 1.5 to 2 eV in our tests of three dioxides.", "With spin–orbit coupling a gap in r²SCAN is usually too narrow, so it needn't be nearer the real one than the gap without."], "caution": "Some of these results are doubtful; see the notes after them.", "values": {"magnetic_order": "antiferromagnetic", "kind_of_order_is_decided_in_this_method": true, "net_moment_μB_per_formula_unit": 0.0, "site_moments_μB": {"Np": [0.96, -0.96], "O2": [0.05, -0.05], "O3": [0.04, -0.04]}, "with_spin_orbit": {"sizes_of_spin_moments_μB": {"Np": 0.88}}, "without_it_on_the_same_k_points": {"sizes_of_spin_moments_μB": {"Np": 0.96}}, "list_of_orders": [{"order": "the ground state's order (spins opposed in all of the Np–Np pairs at 4.08 Å, all at 5.69 Å and half at 6.53 Å)", "energy_meV_per_magnetic_atom": -0.6}, {"order": "spins opposed in all of the Np–Np pairs at 4.08 Å, none at 5.69 Å and all at 6.53 Å", "energy_meV_per_magnetic_atom": -0.4}, {"order": "spins opposed in all of the Np–Np pairs at 4.08 Å, none at 5.69 Å and none at 6.53 Å", "energy_meV_per_magnetic_atom": -0.3}, {"order": "spins opposed in none of the Np–Np pairs at 4.08 Å, all at 5.69 Å and half at 6.53 Å", "energy_meV_per_magnetic_atom": -0.2}, {"order": "parallel spins", "energy_meV_per_magnetic_atom": 0}]}, "structure": {"cell": {"a": 11.764, "b": 5.687, "c": 8.159, "beta": 109.82}, "sites": [["Sr", "8f", 0.1695, 0.4638, 0.3335], ["Np", "4a", 0, 0, 0], ["O", "4e", 0, 0.1432, 0.25], ["O", "8f", 0.1312, 0.2264, 0.0273], ["O", "8f", 0.1358, 0.2433, 0.6009]], "relaxed_in": "r²SCAN", "starting_structure": "a calculated one from the Alexandria database"}, "ground_state": {"method": "r²SCAN", "program": "dft", "energy_above_hull_meV_per_atom": 0}, "notes_on_the_results": {"notes": ["By their coarse meshes of k-points, the list's energies can be several meV off.", "The lowest orders that were compared lie within 1 meV per magnetic atom of each other, so in this method the crystal would order only below about 10 K, if at all, unless other pairs of spins couple more strongly.", "Spins are opposed in all of the Np–Np pairs at 4.08 Å and in all at 5.69 Å.", "This is the lowest state found from nine collinear starts. The list's distances and energies, per Np, are from rougher runs with fewer k-points, on the structure relaxed from parallel spins. With the full k-points, and relaxed only where that promised a gain, this state lies 0.5 meV per Np below parallel spins. Relaxing this order promised next to no gain, so its structure is the one to which the parallel start relaxed. The list leaves out further states, from −0.2 up."]}}